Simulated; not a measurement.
{"formula": "PtSeS", "space_group": "P3m1", "property": "Seebeck coefficient against doping and temperature", "of": {"carriers": "electrons"}, "method": {"name": "Boltzmann equation at a constant relaxation time, on HSE06's bands with spin–orbit coupling, as our own script fitted them to its levels and r²SCAN's", "program": "The DFT code and BoltzTraP2 26.3.1", "known_error": "In our tests on 16 doped crystals with gaps under 1 eV in r²SCAN, it missed 66 measured coefficients by 20 μV/K in the median, and nine in ten by under 70."}, "notes": ["BoltzTraP2 interpolated the bands from 547 k-points that symmetry leaves distinct, and misses further points near the edges by about 1 meV.", "Each mass is that of one parabolic band with as many electrons and the same conductivity or Seebeck coefficient. Those are of the electrons alone, and count the undoped crystal's own among them.", "The values without an axis are for grains of all orientations side by side.", "While one sign of carrier conducts, the coefficient depends on how the relaxation time changes with energy, and not on its length. The second set of values has scattering in proportion to the density of states, which in doped crystals missed measurements by more, nearly always falling short, and sometimes had the wrong sign.", "Doping only moves the Fermi level in the static crystal's bands, which is crude at 10²¹ per cm³. Phonon drag and polarons are left out, and whether the crystal can be so doped or so heated isn't calculated."], "caution": "Some of these results are doubtful; see the notes after them.", "values": {"net_doping_per_cm3": [1e+18, 1e+19, 1e+20, 1e+21], "seebeck_coefficient_microvolt_per_K": {"300 K": [-520, -326, -160, -82], "600 K": [-598, -465, -279, -136], "900 K": [-214, -444, -347, -175]}, "seebeck_coefficient_with_scattering_by_density_of_states_microvolt_per_K": {"300 K": [-423, -234, -84, -23], "600 K": [-431, -348, -168, -61], "900 K": [71, -237, -236, -100]}, "seebeck_coefficient_by_axis_microvolt_per_K": {"a": {"300 K": [-521, -327, -160, -83], "600 K": [-617, -466, -281, -137], "900 K": [-269, -461, -348, -175]}, "c": {"300 K": [-517, -323, -158, -80], "600 K": [-563, -461, -277, -135], "900 K": [-127, -410, -345, -174]}}, "conductivity_over_relaxation_time_1e18_per_ohm_m_s": {"300 K": [0.08, 0.8, 7.7, 66], "600 K": [0.08, 0.72, 7.0, 63], "900 K": [0.45, 0.8, 6.4, 60]}, "conductivity_over_relaxation_time_by_axis_1e18_per_ohm_m_s": {"a": {"300 K": [0.079, 0.78, 7.6, 66], "600 K": [0.079, 0.71, 7.0, 64], "900 K": [0.42, 0.79, 6.5, 60]}, "c": {"300 K": [0.082, 0.82, 7.8, 65], "600 K": [0.083, 0.72, 7.0, 62], "900 K": [0.52, 0.83, 6.4, 59]}}, "undoped_seebeck_coefficient_microvolt_per_K": {"300 K": -357, "600 K": -215, "900 K": -158}, "undoped_seebeck_coefficient_with_scattering_by_density_of_states_microvolt_per_K": {"300 K": -113, "600 K": 81, "900 K": 115}, "undoped_seebeck_coefficient_by_axis_microvolt_per_K": {"a": {"300 K": -644, "600 K": -330, "900 K": -216}, "c": {"300 K": -5, "600 K": -53, "900 K": -69}}, "undoped_conductivity_over_relaxation_time_1e18_per_ohm_m_s": {"300 K": 3.5e-05, "600 K": 0.032, "900 K": 0.43}, "undoped_conductivity_over_relaxation_time_by_axis_1e18_per_ohm_m_s": {"a": {"300 K": 2.9e-05, "600 K": 0.028, "900 K": 0.4}, "c": {"300 K": 4.8e-05, "600 K": 0.04, "900 K": 0.51}}, "undoped_carriers_of_each_sign_per_cm3": {"300 K": 290000000000000.0, "600 K": 2.8e+17, "900 K": 4e+18}, "fermi_level_above_the_conduction_band_bottom_eV": {"300 K": [-0.08, -0.02, 0.06, 0.21], "600 K": [-0.23, -0.12, 0.01, 0.19], "900 K": [-0.31, -0.24, -0.06, 0.15]}, "conductivity_mass_in_electron_masses": {"300 K": [0.35, 0.35, 0.37, 0.43], "600 K": [0.39, 0.39, 0.4, 0.45], "900 K": [0.43, 0.43, 0.44, 0.47]}, "seebeck_mass_in_electron_masses": {"300 K": [1.2, 1.3, 1.4, 2.8], "600 K": [1.9, 1.9, 2.0, 2.7], "900 K": [2.3, 2.3, 2.3, 2.6]}, "highest_power_factor_over_relaxation_time_1e10_W_per_m_K2_s": {"300 K": 44, "600 K": 120, "900 K": 180}, "doping_at_that_power_factor_per_cm3": {"300 K": 1e+21, "600 K": 1e+21, "900 K": 1e+21}, "seebeck_coefficient_at_that_power_factor_microvolt_per_K": {"300 K": -82, "600 K": -136, "900 K": -175}, "with_a_coefficient_of_at_least_100_microvolt_per_K": {"highest_power_factor_over_relaxation_time_1e10_W_per_m_K2_s": {"300 K": 33}, "doping_at_that_power_factor_per_cm3": {"300 K": 5e+20}, "seebeck_coefficient_at_that_power_factor_microvolt_per_K": {"300 K": -100}}, "gap_of_these_bands_eV": 0.58}, "structure": {"cell": {"a": 3.641, "c": 5.179}, "sites": [["Pt", "1a", 0, 0, 0], ["Se", "1b", "1/3", "2/3", 0.256], ["S", "1c", "2/3", "1/3", 0.7678]], "relaxed_in": "r²SCAN+rVV10", "starting_structure": "a calculated one from the Materials Project"}, "ground_state": {"method": "r²SCAN+rVV10", "program": "dft", "energy_above_hull_meV_per_atom": 11, "magnetic_order": "none"}, "notes_on_the_results": {"notes": ["The bands are r²SCAN's, corrected by a fit to HSE06's own levels at 72 k-points. Near the edges the fit misses a point that is left out of it by about 3 meV, on average.", "The bands have a gap of 0.58 eV, against a gap of 0.26 eV in r²SCAN with spin–orbit coupling.", "Within 0.3 eV of their bottom, the conduction bands have minima at K (2 valleys, in one spin–orbit branch), at a point near k = (0, 0.28, 0.31) (6 valleys, in one spin–orbit branch, 0.01 eV higher), at a point near k = (0, 0.28, 0.31) (6 valleys, in one spin–orbit branch, 0.03 eV higher), at K (2 valleys, in one spin–orbit branch, 0.15 eV higher) and further off at other points. Here k is in the reciprocal axes of the conventional cell. Valleys with a barrier of under 15 meV between them count as one. Where the coupling parts the spins, a valley that is named for a point may lie beside it.", "The undoped crystal's own electrons and holes change the coefficient by 10 μV/K or more up to 10¹⁸ per cm³ at 600 K and up to 10¹⁹ at 900 K, and the second set's often at heavier doping and lower temperature too. Those values hang on the gap, and on giving electrons and holes the same relaxation time.", "The undoped values hang on the gap, and the coefficient above all on the assumption that electrons and holes have the same relaxation time. At 600 and 900 K the two sets disagree even in its sign, so the bands alone don't settle it. At 300 K they hold only for a perfect crystal, since a real one's defects can outnumber so few carriers. At 300 K the coefficient can be tens of μV/K off, since the sums count no state over 18 kT from the Fermi level.", "The highest power factor is sought among the dopings of 10¹⁷ to 10²¹ per cm³ that give the coefficient the carriers' own sign, and leave the Fermi level within 0.5 eV of the gap. At 300, 600 and 900 K it is still rising at one of those limits. At 300 K its coefficient is under 100 μV/K in size, so the carriers' own conduction of heat would leave a poor thermoelectric.", "The remaining notes are on the crystal's structure and ground state.", "In r²SCAN+rVV10, a gap as narrow as this crystal's is often half the real one, or less."]}, "run_times": {"this_property": ["r²SCAN single point, 2 runs (3 atoms): 6 s (240 k-points) and 9 s (700 k-points) on 4 vCPUs (AMD EPYC).", "r²SCAN single point with band energies, 3 runs (3 atoms, 450 k-points): from 7 s (bands at 31 k-points) to 10 s (bands at 232 k-points) on 4 vCPUs (AMD EPYC), summing to 25 s.", "r²SCAN+SOC single point with band energies, 4 runs (3 atoms, 384 k-points): from 8 s (bands at 24 k-points) to 21 s (bands at 80 k-points) on 4 vCPUs, summing to 50 s.", "r²SCAN+SOC single point with band energies, 2 runs (3 atoms, 384 k-points): 10 s (bands at 258 k-points) and 13 s (bands at 263 k-points) on 16 vCPUs (AMD EPYC).", "Gaussian-process model of a hybrid's correction to the bands, 3 runs: 1 to 2 s each on 4 vCPUs (Intel Xeon), summing to 4 s.", "HSE06+SOC single point with band energies, 2 runs (3 atoms, 144 k-points, light settings): 46 s (bands at 28 k-points) and 68 s (bands at 20 k-points) on 16 vCPUs.", "BoltzTraP2, band interpolation and Boltzmann transport (3 atoms, 8 bands, 547 irreducible k-points): 13 s on 4 vCPUs (Intel Xeon).", "BoltzTraP2, band interpolation and search for valleys (3 atoms, 8 bands, 547 irreducible k-points): 8 s on 4 vCPUs (Intel Xeon).", "Together these used 44 vCPU-minutes."]}}